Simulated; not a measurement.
{"formula": "BaW2O6", "space_group": "C2/m", "property": "shifts of the vibrations at Γ with pressure", "method": {"name": "harmonic modes at Γ, from force constants by displacements in r²SCAN+U, in cells with 2% less and more volume, with the shape and atoms relaxed, in the same magnetic order", "program": "The DFT code, with our own scripts for the modes and their slopes", "known_error": "We haven't tested a magnet's slopes against measurement, but in 14 insulators without moments, half of 62 measured slopes, all under 10 cm⁻¹ per GPa, were met within 0.4."}, "notes": ["A Grüneisen parameter is −d ln ν/d ln V, and a slope is that times the frequency over the bulk modulus, both at zero pressure and 0 K.", "In our tests, two codes' Grüneisen parameters differed by up to 0.15 for lines above 170 cm⁻¹, and mostly by up to 0.4 for those from 90 to 150, and none under 90 was compared. For a line near 90 cm⁻¹ that pressure softens fast, they were −5.9 and −4.4.", "Polar modes are taken at their transverse frequencies.", "The cell's angles change too, so the axes' changes needn't add up to the volume's.", "The values leave out spin–orbit coupling.", "The remaining notes are on the crystal's structure and ground state.", "The gap in r²SCAN+U may be too narrow, but a U on Mo or W can also open a gap in a crystal that is really a metal.", "The magnetic orders were compared without spin–orbit coupling, which is strong on W, and can change which is lowest.", "r²SCAN+U can choose the wrong magnetic order, or give one to a crystal that really has none.", "A U can give moments to a compound with one d electron that really has none, as it does the metal SrVO₃, and VO₂, whose ions really pair."], "caution": "The crystal's structure or ground state is in some doubt; see the notes after the results.", "values": {"highest_mode_slope_cm-1_per_GPa": 3.0, "highest_mode_gruneisen_parameter": 0.32, "least_gruneisen_parameter_of_modes_from_50_cm-1": -0.7, "modes": [{"frequency_cm-1": 81, "symmetry": "Bu", "allowed_in": "infrared", "gruneisen_parameter": 3.5, "slope_cm-1_per_GPa": 3.4, "kinetic_energy_and_motion": "Ba 76%, W 16%"}, {"frequency_cm-1": 89, "symmetry": "Bg", "allowed_in": "Raman", "gruneisen_parameter": 0.1, "slope_cm-1_per_GPa": 0.1, "kinetic_energy_and_motion": "W 94%"}, {"frequency_cm-1": 91, "symmetry": "Au", "allowed_in": "infrared", "gruneisen_parameter": 3.8, "slope_cm-1_per_GPa": 4.2, "kinetic_energy_and_motion": "Ba 77%, W 19%"}, {"frequency_cm-1": 100, "symmetry": "Bu", "allowed_in": "infrared", "gruneisen_parameter": 0.5, "slope_cm-1_per_GPa": 0.6, "kinetic_energy_and_motion": "Ba 67%, O 23%"}, {"frequency_cm-1": 165, "symmetry": "Ag", "allowed_in": "Raman", "gruneisen_parameter": 0.0, "slope_cm-1_per_GPa": 0.0, "kinetic_energy_and_motion": "O 100%"}, {"frequency_cm-1": 180, "symmetry": "Bg", "allowed_in": "Raman", "gruneisen_parameter": -0.7, "slope_cm-1_per_GPa": -1.5, "kinetic_energy_and_motion": "O 65%, W 35%"}, {"frequency_cm-1": 208, "symmetry": "Bu", "allowed_in": "infrared", "gruneisen_parameter": 0.46, "slope_cm-1_per_GPa": 1.2, "kinetic_energy_and_motion": "O 78%"}, {"frequency_cm-1": 242, "symmetry": "Ag", "allowed_in": "Raman", "gruneisen_parameter": 0.22, "slope_cm-1_per_GPa": 0.6, "kinetic_energy_and_motion": "W 83%, O 17%"}, {"frequency_cm-1": 258, "symmetry": "Bg", "allowed_in": "Raman", "gruneisen_parameter": 0.4, "slope_cm-1_per_GPa": 1.2, "kinetic_energy_and_motion": "W 64%, O 36%"}, {"frequency_cm-1": 263, "symmetry": "Bu", "allowed_in": "infrared", "gruneisen_parameter": -0.02, "slope_cm-1_per_GPa": -0.1, "kinetic_energy_and_motion": "O 86%"}, {"frequency_cm-1": 281, "symmetry": "Ag", "allowed_in": "Raman", "gruneisen_parameter": 0.32, "slope_cm-1_per_GPa": 1.1, "kinetic_energy_and_motion": "O 86%"}, {"frequency_cm-1": 299, "symmetry": "Au", "allowed_in": "infrared", "gruneisen_parameter": -0.16, "slope_cm-1_per_GPa": -0.6, "kinetic_energy_and_motion": "O 92%"}, {"frequency_cm-1": 380, "symmetry": "Au", "allowed_in": "infrared", "gruneisen_parameter": 1.66, "slope_cm-1_per_GPa": 7.7, "kinetic_energy_and_motion": "O 89%; stretches W–O"}, {"frequency_cm-1": 422, "symmetry": "Bu", "allowed_in": "infrared", "gruneisen_parameter": 1.29, "slope_cm-1_per_GPa": 6.6, "kinetic_energy_and_motion": "O 93%; stretches W–O"}, {"frequency_cm-1": 483, "symmetry": "Bg", "allowed_in": "Raman", "gruneisen_parameter": 0.93, "slope_cm-1_per_GPa": 5.4, "kinetic_energy_and_motion": "O 99%; stretches W–O"}, {"frequency_cm-1": 513, "symmetry": "Bu", "allowed_in": "infrared", "gruneisen_parameter": 0.6, "slope_cm-1_per_GPa": 3.7, "kinetic_energy_and_motion": "O 93%; stretches W–O"}, {"frequency_cm-1": 524, "symmetry": "Au", "allowed_in": "infrared", "gruneisen_parameter": 0.58, "slope_cm-1_per_GPa": 3.7, "kinetic_energy_and_motion": "O 99%; stretches W–O"}, {"frequency_cm-1": 526, "symmetry": "Ag", "allowed_in": "Raman", "gruneisen_parameter": 0.99, "slope_cm-1_per_GPa": 6.3, "kinetic_energy_and_motion": "O 100%; stretches W–O"}, {"frequency_cm-1": 533, "symmetry": "Bg", "allowed_in": "Raman", "gruneisen_parameter": 0.6, "slope_cm-1_per_GPa": 3.9, "kinetic_energy_and_motion": "O 99%; stretches W–O"}, {"frequency_cm-1": 603, "symmetry": "Bu", "allowed_in": "infrared", "gruneisen_parameter": 0.38, "slope_cm-1_per_GPa": 2.8, "kinetic_energy_and_motion": "O 87%; stretches W–O"}, {"frequency_cm-1": 642, "symmetry": "Ag", "allowed_in": "Raman", "gruneisen_parameter": 0.59, "slope_cm-1_per_GPa": 4.6, "kinetic_energy_and_motion": "O 97%; stretches W–O"}, {"frequency_cm-1": 644, "symmetry": "Bg", "allowed_in": "Raman", "gruneisen_parameter": 0.6, "slope_cm-1_per_GPa": 4.7, "kinetic_energy_and_motion": "O 95%; stretches W–O"}, {"frequency_cm-1": 734, "symmetry": "Ag", "allowed_in": "Raman", "gruneisen_parameter": 0.35, "slope_cm-1_per_GPa": 3.1, "kinetic_energy_and_motion": "O 100%; stretches W–O"}, {"frequency_cm-1": 762, "symmetry": "Au", "allowed_in": "infrared", "gruneisen_parameter": 0.32, "slope_cm-1_per_GPa": 3.0, "kinetic_energy_and_motion": "O 100%; stretches W–O"}], "bulk_modulus_GPa": 82, "percent_change_of_axes_for_1_percent_of_volume": {"a": 0.25, "b": 0.09, "c": 0.65}}, "structure": {"cell": {"a": 5.131, "b": 9.695, "c": 5.674, "beta": 92.83}, "sites": [["Ba", "2a", 0, 0, 0], ["W", "4h", 0, 0.3424, 0.5], ["O", "4i", 0.3948, 0, 0.697], ["O", "8j", 0.1922, 0.1902, 0.3121]], "relaxed_in": "r²SCAN+U (U = 3 eV on W)", "starting_structure": "a calculated one from the Alexandria database"}, "ground_state": {"method": "r²SCAN+U", "program": "dft", "energy_above_hull_meV_per_atom": 68, "magnetic_order": "ferromagnetic", "kind_of_order_is_decided_in_this_method": false}, "notes_on_the_results": {"notes": ["A separate calculation of its harmonic spectrum, by frozen waves, found no imaginary mode at its own wavevectors.", "The remaining notes are on the crystal's structure and ground state.", "The magnetic order is undecided, since the lowest states are too close to rank with confidence.", "The gap depends on the order: in r²SCAN+U and on the same k-points, another state, with opposed spins and no net moment, has a gap that is 0.10 eV wider.", "A U works against bonds between atoms of Mo or W, and favours moments in their place. In this crystal, atoms of Mo or W have moments, and their polyhedra share edges or faces. Not all such neighbours really bond. But if these do, their moments, their couplings and the gap may be false, and a form with shorter bonds may be more stable. An oxide may also seem much more stable than it is: of 36 with such moments, the U lowered the energy above the hull in 28, and by over 100 meV per atom in 11."]}, "run_times": {"this_property": ["r²SCAN+U relaxation in a fixed cell, 7 runs (9 atoms, 300 k-points, spin-polarised): from 15 s (2 steps) to 34 s (7 steps) on 16 vCPUs (AMD EPYC), summing to 3.0 min.", "r²SCAN+U finite-difference Γ-point phonons with their ground state, 3 runs (9 atoms, 108 k-points, spin-polarised): 76 s to 1.7 min each on 16 vCPUs, summing to 4.2 min.", "Together these used 1.9 vCPU-hours."]}}